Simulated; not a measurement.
{"material": "C2/m NbTe₂(10-1) on I4/mcm Mo₂B(101)", "family": "joints between two conductors", "design": {"substrate": "Mo2B", "film": "NbTe2", "fit": 1}, "method": "One abrupt interface between two stoichiometric slabs in vacuum, at 0 K, with the film strained to the substrate. Indices are on the axes of each space group's standard setting. Each crystal was relaxed beforehand in r²SCAN+rVV10 in VASP. The learned potential PET-MAD ranked its faces and endings, and with D3 chose the arrangement, and but for magnetic metals and some other magnets set the film's thinning and inner displacements and each slab's far face, which DFT holds as they are. r²SCAN+rVV10 in our DFT code (PAW, 480 eV, dipole correction) relaxed up to 6 Å on each side of the interface, and the same atoms of each slab alone, for up to three pairs of endings. The values are those of the pair with the highest work of separation less the cost of its two cuts, which is the potential's less what the bare slabs gain in DFT.", "check_against_measurements": {"summary": "The works were compared with published values for 30 pairs. The 6 pairs of solid elements, whose values rest on estimated surface energies, were 0.27 J/m² off (root mean square), but the 24 of a metal on a carbide, nitride or boride, mostly measured as liquid drops and then raised by 28% (the median by which the solid metals' calculated surface energies exceed their liquids' measured surface tensions), were 1.3 J/m² too high on average, and their differences hardly beat predicting none (1.15 against 1.26 J/m²). The work functions of 41 faces, nearly all of elements, were 0.31 eV off, and 0.11 eV too low on average. Works between other compounds, and the distance, are unchecked. About a fifth of the library was added after this comparison: most of its magnets, ordered alloys and semimetals, every crystal of over 24 atoms, and those with Pr, Nd or a noble gas.", "properties": {"work of separation": {"bar": "missed, with an error in a change of 1.18 J/m², against a bar of 0.45 and 1.44 for predicting no change", "least_change_taken_as_resolved": "1.45 J/m²"}, "contact potential": {"bar": "missed, with an error in a change of 0.41 eV, against a bar of 0.30 and 0.82 for predicting no change", "least_change_taken_as_resolved": "0.45 eV"}}}, "warnings": ["Nothing tests how far the two crystals would react in time, or whether this interface could be grown. Other faces, endings or oxygen contents can give very different values."], "caution": "Some of these results are doubtful; see the notes after them.", "substrate": {"formula": "Mo2B", "space_group": "I4/mcm", "lattice_lengths_A": [5.533, 5.533, 4.753], "face": "(101)", "cells_in_the_ending": 1, "outer_planes_before_relaxing": "MoB, Mo at 0.6 Å, MoB at 1.9 Å, Mo at 2.4 Å", "on_the_relaxed_bare_face": "each element's outermost atom lies at a depth of 0.0 Å for Mo and 0.3 Å for B", "bare_work_function_eV": 4.1}, "film": {"formula": "NbTe2", "space_group": "C2/m", "lattice_lengths_A": [14.805, 3.678, 9.427], "face": "(10-1)", "cells_in_the_ending": 1, "outer_planes_before_relaxing": "Te, NbTe at 1.4 Å, Te at 2.0 Å, Nb at 2.7 Å", "on_the_relaxed_bare_face": "each element's outermost atom lies at a depth of 0.0 Å for Te and 1.3 Å for Nb", "note": "The lattice lengths are the unstrained crystal's, and the bare levels the strained film's.", "bare_work_function_eV": 5.03}, "fit": "2 cells of NbTe₂(10-1) on 5 of Mo₂B(101), with [010] along [10-1], in 100.9 Å² and 159 atoms; the film is strained by −0.8% and −4.6% in the plane and +3.3% along its normal", "values": {"work_of_separation_J_per_m2": 1.85, "shortest_distance_across_A": 2.33, "contact_potential_eV": 0.93}, "standard_errors": {}, "definitions": {"work_of_separation_J_per_m2": "The energy to part the interface into two relaxed slabs, with the film still strained.", "shortest_distance_across_A": "The shortest distance between an atom of the substrate and one of the film.", "contact_potential_eV": "The film's work function less the substrate's, on the bare faces that join."}, "search": ["the learned potential PET-MAD, with D3's dispersion, relaxed 32 placings, and has a work of separation of 1.91 J/m² for this one", "Mo₂B ends, before relaxing and in one cell of its face, in MoB, Mo at 0.6 Å, MoB at 1.9 Å, Mo at 2.4 Å", "NbTe₂ ends, before relaxing and in one cell of its face, in Te, NbTe at 1.4 Å, Te at 2.0 Å, Nb at 2.7 Å"], "other_endings": [], "bonding": "shortest distance across 2.33 Å (Te–B, the film's atom first); contacts within 1.17 times their covalent radii and 0.7 Å of both atoms' shortest: Te–B 2.0 per nm² at 2.33–2.56 Å, Nb–B 2.0 per nm² at 2.53–2.61 Å, Te–Mo 14.9 per nm² at 2.61–3.08 Å, Nb–Mo 4.0 per nm² at 2.67–3.16 Å", "structure": {"cell_A": [[5.812, 4.409, 0.0], [-11.266, 8.817, 0.0], [0.0, 0.0, 40.32]], "symbols": "Mo B Mo Mo B Mo Mo B Mo Mo B Mo Mo B Mo Mo B Mo Mo B Mo Mo B Mo Mo B Mo Mo B Mo Mo B Mo Mo B Mo Mo B Mo Mo B Mo Mo B Mo Mo B Mo Mo B Mo Mo B Mo Mo B Mo Mo B Mo Mo B Mo Mo B Mo Mo B Mo Mo B Mo Mo B Mo Mo B Mo Mo B Mo Mo B Mo Mo B Mo Mo B Mo Mo B Mo Mo B Mo Mo B Mo Mo B Mo Mo B Mo Te Nb Te Te Nb Te Te Nb Te Te Nb Te Te Nb Te Te Nb Te Te Nb Te Te Nb Te Te Nb Te Te Nb Te Te Nb Te Te Nb Te Te Nb Te Te Nb Te Te Nb Te Te Nb Te Te Nb Te Te Nb Te", "substrate_atoms": 105, "positions_from_the_learned_potential_A": [[-10.21, 8.29, 6.92], [-4.65, 10.4, 7.22], [-8.08, 6.64, 7.36], [-3.39, 8.95, 8.53], [-5.63, 9.67, 8.74], [-4.56, 11.68, 9.17], [-8.12, 6.53, 10.34], [-7.02, 8.58, 10.72], [-4.69, 9.19, 10.93], [-4.66, 11.54, 12.15], [-8.18, 7.68, 12.44], [-2.45, 9.74, 12.73], [-4.77, 9.13, 13.96], [-3.56, 11.22, 14.17], [-7.1, 7.31, 14.54], [-2.62, 9.69, 15.7], [-4.96, 10.17, 16.12], [-9.46, 7.82, 16.34], [-7.17, 7.29, 17.61], [-5.95, 9.41, 17.64], [-3.71, 9.9, 18.01], [-1.06, 8.29, 6.92], [-1.3, 5.99, 7.22], [1.07, 6.64, 7.36], [-0.05, 4.54, 8.53], [-2.28, 5.26, 8.74], [-1.21, 7.27, 9.17], [1.04, 6.53, 10.34], [-3.68, 4.17, 10.72], [-1.34, 4.78, 10.93], [-1.31, 7.13, 12.15], [0.97, 7.68, 12.44], [0.89, 5.33, 12.73], [-1.41, 4.71, 13.94], [-0.23, 6.77, 14.21], [2.04, 7.31, 14.52], [0.8, 5.25, 15.76], [-1.61, 5.78, 16.08], [-0.32, 7.83, 16.32], [2.04, 7.31, 17.59], [-2.63, 5.01, 17.46], [-0.48, 5.39, 18.02], [-5.64, 8.29, 6.92], [-5.88, 5.99, 7.22], [-3.5, 6.64, 7.36], [-4.63, 4.54, 8.53], [-1.05, 9.67, 8.74], [-5.79, 7.27, 9.17], [-3.54, 6.53, 10.34], [-2.45, 8.58, 10.72], [-5.92, 4.78, 10.93], [-5.89, 7.13, 12.15], [-3.6, 7.68, 12.44], [-3.68, 5.33, 12.73], [-6.0, 4.71, 13.97], [-4.79, 6.81, 14.16], [-2.53, 7.32, 14.52], [-3.86, 5.28, 15.69], [-6.17, 5.77, 16.18], [-4.91, 7.83, 16.33], [-2.65, 7.32, 17.54], [-1.35, 9.43, 17.54], [-4.89, 5.35, 18.11], [2.29, 3.89, 6.92], [2.04, 1.58, 7.22], [-6.85, 11.04, 7.36], [-7.97, 8.95, 8.53], [1.06, 0.85, 8.74], [2.13, 2.87, 9.17], [-6.89, 10.94, 10.34], [5.48, 4.17, 10.72], [-9.27, 9.19, 10.93], [2.03, 2.72, 12.15], [4.32, 3.28, 12.44], [-7.03, 9.74, 12.73], [-9.34, 9.13, 13.96], [3.13, 2.39, 14.2], [-5.87, 11.71, 14.53], [-7.2, 9.68, 15.73], [1.77, 1.34, 16.19], [3.0, 3.47, 16.35], [-5.98, 11.69, 17.54], [-10.52, 9.35, 17.52], [-8.3, 9.9, 18.11], [-2.29, 3.89, 6.92], [3.27, 5.99, 7.22], [-0.16, 2.23, 7.36], [4.53, 4.54, 8.53], [2.29, 5.26, 8.74], [-2.45, 2.87, 9.17], [-0.2, 2.12, 10.34], [0.9, 4.17, 10.72], [3.23, 4.78, 10.93], [-2.55, 2.72, 12.15], [-0.26, 3.28, 12.44], [-0.34, 0.92, 12.73], [3.15, 4.71, 13.95], [-1.46, 2.37, 14.17], [0.82, 2.9, 14.53], [-0.46, 0.84, 15.68], [3.06, 5.8, 16.09], [-1.53, 3.42, 16.27], [0.69, 2.87, 17.55], [1.88, 4.89, 18.02], [4.26, 5.39, 18.07], [-6.08, 9.41, 33.4], [-8.46, 9.53, 32.0], [-5.83, 6.07, 31.93], [3.02, 3.45, 31.96], [-5.45, 8.58, 30.69], [0.14, 7.25, 29.9], [-8.0, 8.92, 29.49], [-5.49, 5.62, 29.31], [0.5, 3.75, 28.78], [-2.04, 10.12, 27.94], [1.06, 6.02, 27.38], [3.51, 2.8, 27.24], [-1.62, 6.56, 26.82], [1.0, 3.09, 26.0], [-7.63, 8.42, 25.2], [1.37, 5.6, 24.8], [-7.4, 11.22, 24.61], [-4.22, 6.92, 24.24], [1.5, 2.47, 23.23], [-6.63, 7.04, 22.88], [-1.06, 5.85, 22.34], [-6.37, 9.79, 22.3], [-3.84, 6.18, 21.61], [0.59, 1.43, 19.87], [-6.26, 6.65, 20.19], [0.7, 4.28, 20.17], [-2.44, 4.38, 19.72], [-8.99, 7.21, 33.4], [-5.55, 11.73, 32.0], [-2.93, 8.27, 31.93], [0.12, 1.24, 31.96], [-2.54, 10.78, 30.69], [-2.77, 5.05, 29.9], [-5.09, 11.12, 29.49], [-2.59, 7.82, 29.31], [3.41, 5.95, 28.78], [-4.95, 7.92, 27.94], [-1.84, 3.82, 27.38], [0.6, 0.59, 27.24], [-4.53, 4.36, 26.82], [3.9, 5.3, 26.0], [-4.73, 10.63, 25.2], [-1.52, 3.41, 24.79], [-10.37, 8.95, 24.59], [-1.37, 9.2, 24.38], [4.34, 4.71, 23.17], [-3.65, 9.23, 22.84], [-3.97, 3.53, 22.5], [-9.33, 7.58, 22.18], [-0.76, 8.7, 21.77], [3.84, 3.16, 19.88], [-3.09, 8.47, 20.23], [2.74, 5.89, 20.18], [0.26, 7.29, 19.64]], "relaxed_positions_A": [[-10.21, 8.29, 6.92], [-4.65, 10.4, 7.22], [-8.08, 6.64, 7.36], [-3.39, 8.95, 8.53], [-5.63, 9.67, 8.74], [-4.56, 11.68, 9.17], [-8.12, 6.53, 10.34], [-7.02, 8.58, 10.72], [-4.69, 9.19, 10.93], [-4.66, 11.54, 12.15], [-8.18, 7.68, 12.44], [-2.45, 9.74, 12.73], [-4.75, 9.13, 13.97], [-3.55, 11.21, 14.17], [-7.09, 7.31, 14.54], [-2.57, 9.7, 15.72], [-4.92, 10.2, 16.1], [-9.43, 7.81, 16.36], [-7.13, 7.29, 17.62], [-5.96, 9.4, 17.66], [-3.7, 9.88, 18.01], [-1.06, 8.29, 6.92], [-1.3, 5.99, 7.22], [1.07, 6.64, 7.36], [-0.05, 4.54, 8.53], [-2.28, 5.26, 8.74], [-1.21, 7.27, 9.17], [1.04, 6.53, 10.34], [-3.68, 4.17, 10.72], [-1.34, 4.78, 10.93], [-1.31, 7.13, 12.15], [0.97, 7.68, 12.44], [0.89, 5.33, 12.73], [-1.39, 4.72, 13.96], [-0.21, 6.77, 14.21], [2.06, 7.31, 14.55], [0.83, 5.28, 15.77], [-1.55, 5.81, 16.08], [-0.3, 7.85, 16.33], [2.01, 7.28, 17.57], [-2.58, 5.04, 17.51], [-0.42, 5.4, 18.02], [-5.64, 8.29, 6.92], [-5.88, 5.99, 7.22], [-3.5, 6.64, 7.36], [-4.63, 4.54, 8.53], [-1.05, 9.67, 8.74], [-5.79, 7.27, 9.17], [-3.54, 6.53, 10.34], [-2.45, 8.58, 10.72], [-5.92, 4.78, 10.93], [-5.89, 7.13, 12.15], [-3.6, 7.68, 12.44], [-3.68, 5.33, 12.73], [-5.98, 4.72, 13.98], [-4.78, 6.8, 14.17], [-2.52, 7.3, 14.52], [-3.82, 5.3, 15.72], [-6.13, 5.78, 16.18], [-4.89, 7.86, 16.36], [-2.62, 7.36, 17.53], [-1.33, 9.42, 17.57], [-4.91, 5.35, 18.13], [2.29, 3.89, 6.92], [2.04, 1.58, 7.22], [-6.85, 11.04, 7.36], [-7.97, 8.95, 8.53], [1.06, 0.85, 8.74], [2.13, 2.87, 9.17], [-6.89, 10.94, 10.34], [5.48, 4.17, 10.72], [-9.27, 9.19, 10.93], [2.03, 2.72, 12.15], [4.32, 3.28, 12.44], [-7.03, 9.74, 12.73], [-9.32, 9.13, 13.98], [3.14, 2.39, 14.21], [-5.86, 11.7, 14.54], [-7.17, 9.69, 15.75], [1.79, 1.33, 16.18], [3.03, 3.47, 16.38], [-5.96, 11.68, 17.54], [-10.5, 9.34, 17.55], [-8.25, 9.91, 18.14], [-2.29, 3.89, 6.92], [3.27, 5.99, 7.22], [-0.16, 2.23, 7.36], [4.53, 4.54, 8.53], [2.29, 5.26, 8.74], [-2.45, 2.87, 9.17], [-0.2, 2.12, 10.34], [0.9, 4.17, 10.72], [3.23, 4.78, 10.93], [-2.55, 2.72, 12.15], [-0.26, 3.28, 12.44], [-0.34, 0.92, 12.73], [3.17, 4.71, 13.98], [-1.45, 2.37, 14.17], [0.84, 2.89, 14.54], [-0.43, 0.86, 15.67], [3.1, 5.82, 16.07], [-1.51, 3.43, 16.28], [0.72, 2.89, 17.54], [1.93, 4.9, 18.03], [4.24, 5.4, 18.06], [-6.0, 9.37, 33.5], [-8.38, 9.49, 32.1], [-5.76, 6.02, 32.03], [3.1, 3.41, 32.06], [-5.37, 8.53, 30.78], [0.22, 7.21, 30.0], [-7.92, 8.87, 29.59], [-5.42, 5.57, 29.41], [0.58, 3.7, 28.88], [-1.97, 10.08, 28.03], [1.14, 5.98, 27.48], [3.59, 2.75, 27.34], [-1.55, 6.52, 26.92], [1.07, 3.05, 26.1], [-7.56, 8.38, 25.3], [1.45, 5.56, 24.88], [-7.33, 11.14, 24.69], [-4.13, 6.88, 24.36], [1.57, 2.44, 23.31], [-6.55, 6.99, 22.97], [-0.99, 5.79, 22.43], [-6.31, 9.74, 22.36], [-3.79, 6.2, 21.7], [0.59, 1.47, 19.92], [-6.25, 6.64, 20.25], [0.73, 4.29, 20.17], [-2.44, 4.39, 19.74], [-8.91, 7.16, 33.5], [-5.48, 11.69, 32.1], [-2.85, 8.23, 32.03], [0.19, 1.2, 32.06], [-2.46, 10.74, 30.78], [-2.69, 5.01, 30.0], [-5.01, 11.08, 29.59], [-2.51, 7.78, 29.41], [3.49, 5.91, 28.88], [-4.87, 7.88, 28.03], [-1.77, 3.78, 27.48], [0.68, 0.55, 27.34], [-4.45, 4.32, 26.92], [3.98, 5.25, 26.1], [-4.65, 10.59, 25.3], [-1.45, 3.37, 24.87], [-10.26, 8.93, 24.68], [-1.28, 9.13, 24.48], [4.44, 4.65, 23.28], [-3.59, 9.19, 22.95], [-3.89, 3.51, 22.56], [-9.25, 7.54, 22.3], [-0.71, 8.68, 21.84], [3.94, 3.14, 19.93], [-3.02, 8.48, 20.26], [2.83, 5.86, 20.28], [0.36, 7.2, 19.75]], "largest_force_eV_per_A": 0.071}, "notes_on_the_results": {"warnings": ["The joined cell has rearranged, moving an atom of Te in NbTe₂ by 3.0 Å, and another search could end elsewhere."]}, "run_times": ["structure search with the learned potential PET-MAD and D3 (159 atoms): 269 s on 16 vCPUs (AMD EPYC).", "r²SCAN+rVV10 relaxation of a slab in our DFT code, 3 runs (54 to 159 atoms): 125 to 484 s each on 16 vCPUs (AMD EPYC, Intel Xeon).", "r²SCAN+rVV10 single point of a slab in our DFT code, 3 runs (54 to 159 atoms): 58 to 257 s each on 16 vCPUs (AMD EPYC, Intel Xeon)."]}